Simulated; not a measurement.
{"title": "Al(CH₃)₃(g) → Al(CH₃)₂* + CH₃*, at two bonded surface atoms (bare Al and bare Sb) on AlSb(110)", "sort": "dissociative adsorption", "process": "epitaxy on AlSb from the vapour, or its doping, pretreatment or contamination", "equation": "Al(CH₃)₃(g) → Al(CH₃)₂* + CH₃*", "surface": "AlSb(110): unreconstructed, and the face of cleavage rather than the usual one of growth. It is clean. The site is two bonded surface atoms (Al and Sb), which are bare. In the equation, * marks a group on the surface.", "molecules": ["trimethylaluminium"], "series": [{"series": "dissociative adsorption, as the crystal changes (reaction: Al(CH₃)₃(g) → Al(CH₃)₂* + CH₃*; face: (110); cover of the other sites: none; site: two bonded surface atoms)", "what_changes": "the crystal", "here": "AlSb, at two bonded surface atoms (bare Al and bare Sb)"}, {"series": "dissociative adsorption, as the reaction changes (crystal: AlSb; face: (110); cover of the other sites: none; at two bonded surface atoms (bare Al and bare Sb))", "what_changes": "the reaction", "here": "Al(CH₃)₃(g) → Al(CH₃)₂* + CH₃*"}], "method": {"slab": "The slab has 5 atomic layers, and was built at the bulk's r²SCAN+rVV10 lattice constants. Its lowest layer is held, as is the underside's ending of H. The top's reconstruction and cover were chosen, and weren't tested against others. For this record DFT relaxed all but the 24 held atoms of the slab's 72 (Al₃₀Sb₃₀H₁₂), in a periodic cell of 13.06 by 12.32 Å at 90° (1.61 nm²) that is 27.5 Å high.", "dft": "Plane-wave PAW DFT in our DFT code, with a cutoff of 510 eV (around which the plane waves fade out), a 2×2 mesh of k-points shifted from Γ by 0.5 and 0.5 of a step, Gaussian smearing of 0.02 eV and a dipole correction. Each gas is one molecule in a box, at the same cutoff. Structures were converged on r²SCAN+rVV10's own forces, to 0.03 eV/Å unless a doubt says otherwise, by our optimiser, in which a learned potential only chooses the next point. Each energy is then a single point with a search for lower electronic states, magnetic ones included. The values in HSE06-D3(BJ), rev-vdW-DF2, RPBE and ωB97M-V are such single points on r²SCAN+rVV10's structures, and not those methods' own minima or saddles. RPBE has no dispersion term, so can put a state that dispersion binds, as it does a large adsorbed molecule, far too high.", "search": "Paths were searched with the potential PET-MAD (PET-MAD-S 1.6, learned from r²SCAN without spin), with D3(BJ) added. From 2 choices of reacting atoms it relaxed 96 poses with the bonds half made, tried to climb from 16 of them to saddles, and drove the bonds from 10 other starts, and found 10 paths, repeats included. The choices were of these sorts: Al(CH₃)₂ goes to the Al atom and CH₃ to the Sb atom; Al(CH₃)₂ goes to the Sb atom and CH₃ to the Al atom. One of the lowest paths was then tried in DFT. Each saddle has a negative curvature in DFT, and was followed down on both sides. A lower path, or another reaction altogether, may exist. Any barrier between the gas and the path's start wasn't searched for in DFT.", "zero_point_terms": "They are harmonic, from the vibrations of 19 atoms at and around the reacting bonds, with all the others held. Each is for r²SCAN+rVV10's own states, and needn't suit a method whose value is between others.", "warnings": "The optimiser's points go through the program's interface for dynamics, which can warn of a trajectory's energy whenever the search jumps to an unrelated structure. A real change of electronic state at a given structure shows against its single point, and is then listed as a doubt."}, "known_errors": ["This sort of step missed our check against measurements. Against 3 measured activation energies of hydrides' and HCl's sticking on Si(001) and Ge(001), with zero-point terms added and the lowest of our mechanisms for each, r²SCAN+rVV10 was off by 0.33 eV on average (98% of their mean size), and too low in each. On the same structures the error was 0.26 eV (77%) in HSE06-D3(BJ), 0.21 eV (62%) in rev-vdW-DF2, 0.19 eV (57%) in RPBE. An apparent activation energy of sticking is only a rough measure of the saddle's energy from the gas.", "In 94 random steps of this kind, a second search with two to four times the tries found a path more than 0.1 eV lower, or one with no barrier, in 6, where barriers averaged 1.0 eV. Six slower ones hadn't ended, and neither search can find a mechanism that wasn't among its routes.", "On our structures, mostly of non-metals, VASP's single points repeated 133 of r²SCAN+rVV10's barriers to 0.008 eV on average (1% of their mean size), and 159 reaction energies to 0.012 eV (1%). A finer k-mesh moved such values by under 0.01 eV on average (under 1%), and by 0.17 eV at most.", "Energies are electronic ones, extrapolated to no smearing, with no zero-point, thermal or entropy terms and no spin–orbit coupling. They hold for this slab and coverage, and the slab's size wasn't varied for this case."], "reacting_bonds": {"site_and_mechanism": "Al(CH₃)₂ goes to the Sb atom and CH₃ to the Al atom", "bonds_to_form": ["Al73–Sb4", "C74–Al8"], "bonds_to_break": ["Al73–C74"]}, "outcome": "One saddle was found on the path.", "values": [{"quantity": "barrier", "definition": "The energy of the saddle less that of the path's start.", "eV": {"r²SCAN+rVV10": 0.17, "HSE06-D3(BJ)": 0.14, "rev-vdW-DF2": 0.12, "RPBE": 0.0, "ωB97M-V": 0.09}, "agreement": "The slab's 4 methods with dispersion span 0.08 eV, or 47% of r²SCAN+rVV10's value.", "zero_point_term_to_add_eV": {"r²SCAN+rVV10": -0.02}}, {"quantity": "saddle's energy from the gas", "definition": "The energy of the saddle less that of the reactants apart. It's negative where the saddle lies below the gas's level.", "eV": {"r²SCAN+rVV10": -1.04, "HSE06-D3(BJ)": -1.24, "rev-vdW-DF2": -0.85, "RPBE": -0.16, "ωB97M-V": -1.15}, "agreement": "The slab's 4 methods with dispersion agree on the sign, and span 0.39 eV, or 38% of r²SCAN+rVV10's value. RPBE, without dispersion, has the same sign as r²SCAN+rVV10.", "zero_point_term_to_add_eV": {"r²SCAN+rVV10": 0.05}}, {"quantity": "reverse barrier", "definition": "The energy of the saddle less that of the path's end.", "eV": {"r²SCAN+rVV10": 0.33, "HSE06-D3(BJ)": 0.41, "rev-vdW-DF2": 0.35, "RPBE": 0.13, "ωB97M-V": 0.38}, "agreement": "The slab's 4 methods with dispersion span 0.08 eV, or 24% of r²SCAN+rVV10's value.", "zero_point_term_to_add_eV": {"r²SCAN+rVV10": -0.01}}, {"quantity": "adsorption energy", "definition": "The energy of the path's start less that of the reactants apart. It's negative where the gas binds, before it reacts. Only places near the reacting sites were searched.", "eV": {"r²SCAN+rVV10": -1.21, "HSE06-D3(BJ)": -1.39, "rev-vdW-DF2": -0.97, "RPBE": -0.16, "ωB97M-V": -1.24}, "agreement": "The slab's 4 methods with dispersion agree on the sign, and span 0.42 eV, or 35% of r²SCAN+rVV10's value. RPBE, without dispersion, has the same sign as r²SCAN+rVV10.", "zero_point_term_to_add_eV": {"r²SCAN+rVV10": 0.07}}, {"quantity": "reaction energy", "definition": "The energy of the path's end less that of the reactants apart. It's negative where the step releases energy. The product is the minimum in which this path ends, and may not be the lowest.", "eV": {"r²SCAN+rVV10": -1.38, "HSE06-D3(BJ)": -1.66, "rev-vdW-DF2": -1.2, "RPBE": -0.29, "ωB97M-V": -1.53}, "agreement": "The slab's 4 methods with dispersion agree on the sign, and span 0.46 eV, or 33% of r²SCAN+rVV10's value. RPBE, without dispersion, has the same sign as r²SCAN+rVV10.", "zero_point_term_to_add_eV": {"r²SCAN+rVV10": 0.05}}, {"quantity": "reaction energy to the lowest product found", "definition": "The same equation's energy, to the lowest product of a separate search over sites and conformers, which a learned potential proposed and DFT relaxed. No path to that product was calculated. This case's series take this value. Its route or site, before it relaxed: Al(CH₃)₂ goes to the Sb atom and CH₃ to the Al atom. In it Sb4 is bonded to Al7, Al16, Al73 and Al8; Al8 is bonded to C74, Sb20, Sb5 and Sb4; Al73 is bonded to C78, C82, Sb4 and Sb6; C74 is bonded to H76, H77, H75 and Al8.", "eV": {"r²SCAN+rVV10": -1.57, "HSE06-D3(BJ)": -1.82, "rev-vdW-DF2": -1.31, "RPBE": -0.53, "ωB97M-V": -1.6}, "agreement": "The slab's 4 methods with dispersion agree on the sign, and span 0.51 eV, or 32% of r²SCAN+rVV10's value. RPBE, without dispersion, has the same sign as r²SCAN+rVV10."}], "rate_constants": {"about": "log₁₀ of rates in s⁻¹ over one saddle at one site, by harmonic transition-state theory. Each takes its method's energies, and r²SCAN+rVV10's quantum vibrations of the atoms that the zero-point terms cover, with those under 50 cm⁻¹ raised to that. The spread is that of the methods with dispersion. It isn't the whole error, since tunnelling, other paths, anharmonic motion and the other atoms' entropy are left out. None is given where a barrier is too low for the theory, or from a molecule that the method binds by under 3kT. They haven't been checked against measurements, and aren't rates of growth or etching.", "tables": [{"of": "From the gas over the saddle. It's for a free site and an ideal gas at 1 Torr, and holds while adsorbed molecules mostly desorb again. None is given where they would mostly fill the site.", "rates": [{"celsius": 700, "log10_per_second": {"r²SCAN+rVV10": null, "HSE06-D3(BJ)": null, "rev-vdW-DF2": 4.2, "RPBE": 0.6, "ωB97M-V": null}}]}, {"of": "From the path's start over the saddle. The molecule can desorb instead, so this doesn't rank gases by how readily they react.", "rates": [{"celsius": 400, "log10_per_second": {"r²SCAN+rVV10": 12.1, "HSE06-D3(BJ)": null, "rev-vdW-DF2": null, "RPBE": null, "ωB97M-V": null}}]}, {"of": "Backwards from the path's end over the saddle.", "rates": [{"celsius": 400, "log10_per_second": {"r²SCAN+rVV10": 10.3, "HSE06-D3(BJ)": 9.7, "rev-vdW-DF2": 10.2, "RPBE": 11.8, "ωB97M-V": 9.9}, "spread_in_decades": 0.6}, {"celsius": 550, "log10_per_second": {"r²SCAN+rVV10": 10.8, "HSE06-D3(BJ)": 10.3, "rev-vdW-DF2": 10.7, "RPBE": 12.0, "ωB97M-V": 10.5}, "spread_in_decades": 0.5}, {"celsius": 700, "log10_per_second": {"r²SCAN+rVV10": 11.1, "HSE06-D3(BJ)": 10.7, "rev-vdW-DF2": 11.0, "RPBE": 12.1, "ωB97M-V": 10.8}, "spread_in_decades": 0.4}]}]}, "states": {"about": "All of these are r²SCAN+rVV10's, unless a key names another method. An atom's number is its place in the cell, and a bonded neighbour is any atom within about 1.3 times the sum of the covalent radii, which at a saddle can be a mere contact. Energies count from the surface before the step, with any arriving gas far away. An imaginary wavenumber is from DFT's curvature along a direction that the optimiser's model gave, so its size is a lower limit. A slab's gap and edges are those of the whole thin slab at its k-points, surface states and underside included, so they aren't the material's own. Those points omit Γ, so they can overstate even the slab's gap, and serve only to compare states. Where a molecule has no bound empty level, its LUMO is a state of its box. The dipole is the whole cell's, and is positive where its positive end is on top.", "in_order": [{"state": "the surface before the step", "is": "a minimum", "bonded_neighbours_Å": {"Sb4": "Al7 2.64, Al8 2.64, Al16 2.68", "Al8": "Sb20 2.63, Sb5 2.64, Sb4 2.64"}, "bader_charges_e": {"Sb4": -1.59, "Al8": 1.65}, "gap_eV": {"r²SCAN+rVV10": 1.44, "HSE06-D3(BJ)": 1.76}, "band_edges_from_the_vacuum_eV": {"r²SCAN+rVV10": {"highest_filled": -5.35, "lowest_empty": -3.91}, "HSE06-D3(BJ)": {"highest_filled": -5.51, "lowest_empty": -3.74}}, "dipole_e_Å": 0.14}, {"state": "the arriving gas", "is": "a molecule of AlC₃H₉", "lengths_Å": {"Al73–C74": 1.95}, "bonded_neighbours_Å": {"Al73": "C82 1.95, C78 1.95, C74 1.95", "C74": "H76 1.09, H77 1.09, H75 1.10, Al73 1.95"}, "bader_charges_e": {"Al73": 2.35, "C74": -0.75}, "homo_lumo_gap_eV": {"r²SCAN+rVV10": 5.76, "HSE06-D3(BJ)": 6.41}}, {"state": "the path's start", "is": "a minimum", "energy_eV": -1.21, "lengths_Å": {"Al73–Sb4": 2.75, "C74–Al8": 2.11, "Al73–C74": 2.16}, "bonded_neighbours_Å": {"Sb4": "Al7 2.64, Al16 2.65, Al8 2.75, Al73 2.75", "Al8": "C74 2.11, Sb20 2.66, Sb5 2.68, Sb4 2.75, Al73 2.81", "Al73": "C82 1.95, C78 1.95, C74 2.16, Sb4 2.75, Al8 2.81", "C74": "H76 1.09, H75 1.10, H77 1.10, Al8 2.11, Al73 2.16"}, "bader_charges_e": {"Sb4": -1.82, "Al8": 1.91, "Al73": 2.31, "C74": -0.98, "sum over the atoms from the gas": -0.09}, "gap_eV": {"r²SCAN+rVV10": 1.49, "HSE06-D3(BJ)": 1.82}, "dipole_e_Å": 0.32, "other_bonds_since_the_reactants": "Al8–Al73 formed"}, {"state": "the saddle", "is": "a saddle", "energy_eV": -1.04, "lengths_Å": {"Al73–Sb4": 2.63, "C74–Al8": 1.99, "Al73–C74": 2.86}, "angles_deg": {"C74–Al73–Sb4": 85, "Al73–C74–Al8": 85}, "imaginary_wavenumber_per_cm": 40, "bonded_neighbours_Å": {"Sb4": "Al73 2.63, Al7 2.64, Al16 2.65, Al8 2.72", "Al8": "C74 1.99, Sb20 2.67, Sb5 2.69, Sb4 2.72", "Al73": "C82 1.94, C78 1.95, Sb4 2.63", "C74": "H76 1.09, H75 1.10, H77 1.10, Al8 1.99"}, "bader_charges_e": {"Sb4": -1.93, "Al8": 2.0, "Al73": 2.25, "C74": -0.77, "sum over the atoms from the gas": -0.06}, "gap_eV": {"r²SCAN+rVV10": 1.46, "HSE06-D3(BJ)": 1.79}, "dipole_e_Å": 0.41}, {"state": "the path's end", "is": "a minimum", "energy_eV": -1.38, "lengths_Å": {"Al73–Sb4": 2.65, "C74–Al8": 1.96, "Al73–C74": 5.26}, "bonded_neighbours_Å": {"Sb4": "Al7 2.64, Al73 2.65, Al16 2.69, Al8 2.76", "Al8": "C74 1.96, Sb5 2.68, Sb20 2.69, Sb4 2.76", "Al73": "C78 1.95, C82 1.95, Sb4 2.65", "C74": "H76 1.09, H75 1.09, H77 1.09, Al8 1.96"}, "bader_charges_e": {"Sb4": -1.88, "Al8": 2.02, "Al73": 2.2, "C74": -0.74, "sum over the atoms from the gas": -0.12}, "gap_eV": {"r²SCAN+rVV10": 1.5, "HSE06-D3(BJ)": 1.83}, "dipole_e_Å": 0.39}]}, "structures": {"about": "Positions in Å of the reacting groups and the atoms that hold them, with the vacuum along +z. The slab is periodic in its plane, so two bonded atoms may be printed a cell apart. The minima and saddles are r²SCAN+rVV10's.", "the path's start": "Sb4 2.12 4.30 16.19; Sb5 6.48 4.30 16.36; Al7 -0.08 5.64 15.60; Al8 4.36 5.89 15.98; Al16 2.23 2.96 13.91; Sb20 4.34 7.60 13.94; Al73 2.90 5.79 18.38; C74 4.36 7.20 17.63; H75 5.36 7.45 17.26; H76 3.75 8.10 17.48; H77 4.58 7.12 18.71; C78 1.34 6.92 18.67; H79 1.07 7.50 17.78; H80 0.47 6.32 18.95; H81 1.50 7.64 19.47; C82 3.74 4.63 19.69; H83 4.07 5.20 20.57; H84 3.04 3.87 20.05; H85 4.61 4.10 19.30", "the saddle": "Sb4 2.17 4.53 15.96; Sb5 6.49 4.33 16.36; Al7 -0.15 5.71 15.54; Al8 4.43 6.04 16.12; Al16 2.20 2.88 13.89; Sb20 4.37 7.62 13.97; Al73 2.51 4.80 18.55; C74 4.24 6.98 17.87; H75 5.13 7.61 17.95; H76 3.38 7.64 17.94; H77 4.30 6.36 18.78; C78 1.19 6.03 19.30; H79 1.00 6.88 18.64; H80 0.23 5.51 19.45; H81 1.51 6.43 20.27; C82 3.71 3.63 19.52; H83 4.06 4.09 20.45; H84 3.19 2.71 19.79; H85 4.59 3.35 18.93", "the path's end": "Sb4 2.22 4.55 16.07; Sb5 6.53 4.30 16.38; Al7 -0.15 5.62 15.58; Al8 4.52 6.06 16.22; Al16 2.19 3.00 13.87; Sb20 4.37 7.57 13.99; Al73 2.08 2.37 17.56; C74 4.33 7.11 17.87; H75 5.18 7.78 18.00; H76 3.42 7.72 17.86; H77 4.29 6.45 18.74; C78 0.36 1.67 18.16; H79 -0.05 2.32 18.94; H80 -0.41 1.65 17.38; H81 0.45 0.66 18.59; C82 3.80 1.69 18.19; H83 4.14 2.31 19.03; H84 3.74 0.66 18.55; H85 4.59 1.77 17.44"}, "run_times": ["relaxations with the learned potential PET-MAD and D3(BJ) (72 atoms): 22 s on 8 vCPUs (AMD EPYC).", "search for the step's paths with the learned potential PET-MAD and D3(BJ) (85 atoms): 2,244 s on 16 vCPUs (AMD EPYC).", "r²SCAN+rVV10 relaxation in our DFT code, with the learned potential PET-MAD choosing the steps, 6 runs (72 to 85 atoms): 45 to 129 s each on 16 vCPUs (AMD EPYC).", "r²SCAN+rVV10 single point in our DFT code, with a search for lower electronic states, 9 runs (72 to 85 atoms): 102 to 264 s each on 16 vCPUs (AMD EPYC, AMD EPYC 9755, Intel Xeon).", "r²SCAN+rVV10 relaxation of a molecule in our DFT code, with the learned potential PET-MAD choosing the steps (13 atoms): 23 s on 8 vCPUs (AMD EPYC).", "r²SCAN+rVV10 single point of a molecule in our DFT code, with a search for lower electronic states (13 atoms): 24 s on 8 vCPUs (AMD EPYC).", "r²SCAN+rVV10 search for saddles and their ends in our DFT code, with the learned potential PET-MAD choosing the steps (85 atoms): 669 s on 16 vCPUs (AMD EPYC).", "search for the lowest product with the learned potential PET-MAD and D3(BJ) (85 atoms): 342 s on 16 vCPUs (AMD EPYC).", "rev-vdW-DF2 single point in our DFT code, with a search for lower electronic states, 2 runs (72 to 85 atoms): 94 to 154 s each on 16 vCPUs (AMD EPYC, AMD EPYC 9755).", "RPBE single point in our DFT code, with a search for lower electronic states, 2 runs (72 to 85 atoms): 58 to 68 s each on 16 vCPUs (AMD EPYC, Intel Xeon).", "HSE06-D3(BJ) single point in our DFT code, with a search for lower electronic states, 2 runs (72 to 85 atoms): 21 to 23 s each on one H100.", "ωB97M-V single point in our DFT code, with a search for lower electronic states, 2 runs (72 to 85 atoms): 64 to 70 s each on one H100.", "rev-vdW-DF2 single point of a molecule in our DFT code, with a search for lower electronic states (13 atoms): 16 s on 8 vCPUs (AMD EPYC).", "RPBE single point of a molecule in our DFT code, with a search for lower electronic states (13 atoms): 10 s on 8 vCPUs (AMD EPYC).", "HSE06-D3(BJ) single point of a molecule in our DFT code, with a search for lower electronic states (13 atoms): 24 s on 8 vCPUs (AMD EPYC).", "ωB97M-V single point of a molecule in our DFT code, with a search for lower electronic states (13 atoms): 51 s on 8 vCPUs (AMD EPYC).", "rev-vdW-DF2 single points on 3 structures in our DFT code, with a search for lower electronic states (85 atoms): 295 s on 16 vCPUs (Intel Xeon).", "RPBE single points on 3 structures in our DFT code, with a search for lower electronic states (85 atoms): 187 s on 16 vCPUs (AMD EPYC).", "HSE06-D3(BJ) single points on 3 structures in our DFT code, with a search for lower electronic states (85 atoms): 62 s on one H100.", "ωB97M-V single points on 3 structures in our DFT code, with a search for lower electronic states (85 atoms): 209 s on one H100.", "r²SCAN+rVV10 force constants by finite differences in our DFT code, 4 runs (72 to 85 atoms): 1,170 to 4,545 s each on 16 vCPUs (AMD EPYC, Intel Xeon).", "r²SCAN+rVV10 force constants by finite differences in our DFT code (13 atoms): 209 s on 8 vCPUs (AMD EPYC)."]}